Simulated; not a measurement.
{"formula": "ZrTeSeS", "space_group": "P2_1/m", "property": "Bader charges", "method": {"name": "r²SCAN+rVV10, with Bader's analysis of the density", "program": "our DFT code", "known_error": "In our tests on over 100 crystals, our DFT code's and VASP's mean charges of an element differed by 0.01 e in the median, and by about 0.3 e at most, in perchlorates, where our DFT code's match a calculation with all the electrons."}, "notes": ["A Bader charge is not an oxidation state: in a salt it's usually smaller, and in an alloy it also counts how the atoms share the space.", "Our own script averages the atoms' charges, and gives any maximum of the density on a bond between two like atoms of a non-metal or metalloid to those atoms.", "Electrons between the atoms, as in an electride, count as an atom's unless the density has a maximum there.", "The values leave out spin–orbit coupling."], "caution": "The crystal's structure or ground state is in some doubt; see the notes after the results.", "values": {"mean_charges_e": {"Zr": 2.0, "Te": -0.15, "Se": -0.69, "S": -1.15}, "mean_basin_volumes_Å3": {"Zr": 13.2, "Te": 33.7, "Se": 27.4, "S": 23.8}}, "structure": {"cell": {"a": 5.348, "b": 3.793, "c": 9.842, "beta": 100.53}, "sites": [["Zr", "2e", 0.209, 0.25, 0.3605], ["Te", "2e", 0.6371, 0.25, 0.8473], ["Se", "2e", 0.089, 0.25, 0.7935], ["S", "2e", 0.73, 0.25, 0.455]], "relaxed_in": "r²SCAN+rVV10", "starting_structure": "a calculated one from the Open Quantum Materials Database"}, "ground_state": {"method": "r²SCAN+rVV10", "program": "our DFT code", "energy_above_hull_meV_per_atom": 53, "magnetic_order": "none"}, "notes_on_the_results": {"notes": ["The remaining notes are on the crystal's structure and ground state.", "The ground state's bands, in r²SCAN+rVV10, touch or overlap only slightly, and that functional can close a real gap."]}, "run_times": {"this_property": ["Our DFT code, r²SCAN+rVV10 single point with Bader charges (8 atoms, 448 k-points): 15 s on 16 vCPUs (AMD EPYC)."]}}